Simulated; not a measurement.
{"formula": "Cd2CoO4", "space_group": "P2_1/c", "property": "relaxed structure and formation energy", "method": {"name": "r²SCAN+U (U = 2.3 eV on Co)", "program": "dft", "known_error": "On oxides and halides with a U in our tests, it missed measured formation enthalpies by 0.03 eV per atom and volumes by 1% on average. Its competing phases and elements may have used any of our builds. Put on one zero, their energies agreed within 0.13 meV per atom in nine of ten, but about one magnetic run in fifty ended in another state."}, "notes": ["A learned potential took the relaxation's first steps, and DFT finished it. No distortion of lower symmetry was looked for, except any that an order of spins or orbitals brings, so the crystal may be unstable against one.", "The hull is built from a list of measured and predicted phases of these elements, in the same method. Most of those were relaxed by a learned potential and then loosely by DFT, which in a few left the potential's cell as it was.", "The energies of the metals with a U, and of O₂, F₂ and Cl₂, each have a shift that is fitted to measured formation enthalpies.", "A label such as O1 counts that element's sites, in the structure's order.", "The formation energy is relative to hcp Cd, Co's fitted energy and O₂'s fitted energy.", "Our list of phases has no other structure of this formula, so none was compared.", "Its gap is called direct or indirect in the zone of the magnetic cell, which is 4 times as large as the crystal's primitive cell and folds its bands.", "In our tests on oxides, the gap in r²SCAN with a U missed measured ones by 0.5 eV on average, and was about as often too wide as too narrow.", "r²SCAN+U can choose the wrong magnetic order, or give one to a crystal that really has none.", "With a U, an order of the d orbitals can distort a crystal far more than it really does."], "caution": "Some of these results are doubtful; see the notes after them.", "structure": {"cell": {"a": 3.008, "b": 9.564, "c": 5.466, "beta": 90.28}, "sites": [["Cd", "4e", 0.4978, 0.174, 0.5608], ["Co", "2a", 0, 0, 0], ["O", "4e", 0.0034, 0.6808, 0.6248], ["O", "4e", 0.4881, 0.5414, 0.2876]], "relaxed_in": "r²SCAN+U (U = 2.3 eV on Co)", "before_relaxation": {"source": "a calculated one from the Open Quantum Materials Database", "space_group": "Pbam", "cell": {"a": 5.496, "b": 9.621, "c": 3.002}, "sites": [["Cd", "4g", 0.0593, 0.3277, 0], ["Co", "2b", 0, 0, 0.5], ["O", "4g", 0.2129, 0.0413, 0], ["O", "4h", 0.1234, 0.82, 0.5]]}}, "values": {"formation_energy_eV_per_atom": -1.125, "energy_above_hull_meV_per_atom": 71, "band_gap_eV": 0.94, "gap_is_direct": true, "least_direct_gap_eV": 0.94, "density_g_per_cm3": 7.35, "volume_Å3_per_atom": 11.23, "magnetic_order": "antiferromagnetic", "kind_of_order_is_decided_in_this_method": true, "net_moment_μB_per_formula_unit": 0.0, "dimensions_of_bonding": 3, "is_polar": false, "nearest_neighbours_Å": {"Co–O": 1.86, "Cd–O": 2.28}, "neighbours": {"Cd": "7 O (6 at 2.28 to 2.40 and 1 at 2.85 Å) and 4 Cd (2 at 3.01 and 2 at 3.10 Å)", "Co": "6 O (2 at 1.86, 2 at 1.92 and 2 at 1.96 Å) [CoO₆ octahedron, angles 78 to 102°]", "O1": "1 Co at 1.86 Å and 4 Cd (2 at 2.28 and 2 at 2.29 Å)", "O2": "2 Co at 1.92 and 1.96 Å (102° apart) and 3 Cd (1 at 2.29, 1 at 2.40 and 1 at 2.85 Å)"}, "shortest_distances_of_other_pairs_Å": {"Co–Co": 3.01, "Cd–Co": 3.28}, "lowest_mixture_of_other_formulas": [{"formula": "CdO", "space_group": "Fm-3m", "share_of_atoms": 0.571, "formation_energy_eV_per_atom": -1.331, "structure_is_from": "the Materials Project"}, {"formula": "Co3O4", "space_group": "Fd-3m", "share_of_atoms": 0.333, "formation_energy_eV_per_atom": -1.309, "structure_is_from": "the Materials Project"}, {"formula": "O2", "share_of_atoms": 0.095}], "energy_above_that_mixture_meV_per_atom": 71}, "notes_on_the_results": {"notes": ["The crystal's structure is within 0.1 Å of space group Pbam.", "The crystal's relaxation began in space group Pbam with 14 atoms in the primitive cell, and didn't keep that symmetry.", "Through its 7 O, Cd shares faces with 2 Cd, edges with 3 Cd and 4 Co, and corners with 6 Cd and 2 Co. Through its 6 O, Co shares edges with 8 Cd and 2 Co, and corners with 4 Cd.", "Occupations of the d shells' natural orbitals, out of 1 for each spin, with U = 2.3 eV on Co: Co, majority 1.00 × 2, 0.99, 0.57, 0.55 and minority 0.99 × 2, 0.48, 0.31, 0.18.", "The electrons with a U may settle in several states, and this is the lowest that a search found in this cell. The orbitals with a U have less symmetry than the starting structure, and the atoms were free to follow."]}, "run_times": {"relaxation_and_ground_state": ["The learned potential PET-OMat, first guess at the structure, which DFT may not use (14 atoms): 10 s on 4 vCPUs (AMD EPYC).", "r²SCAN+U single point, 9 runs (14 atoms): from 15 s (112 k-points, light settings) to 42 s (56 k-points, spin-polarised) on 4 vCPUs (Intel Xeon), summing to 4.5 min.", "r²SCAN+U single point, 21 runs (spin-polarised): from 10 s (14 atoms, 112 k-points, light settings) to 2.8 min (56 atoms, 64 k-points) on 16 vCPUs, summing to 11 min.", "r²SCAN+U search for the lowest filling of the orbitals, 4 runs (spin-polarised, light settings): from 2.0 min (56 atoms, 4 k-points) to 11 min (14 atoms, 20 k-points) on 4 vCPUs (Intel Xeon), summing to 21 min.", "r²SCAN+U relaxation, 10 runs (spin-polarised): from 22 s (14 atoms, 112 k-points, 2 steps) to 7.7 min (56 atoms, 64 k-points, 6 steps) on 16 vCPUs (Intel Xeon), summing to 18 min.", "r²SCAN+U single point with band energies, 2 runs (56 atoms, 64 k-points, spin-polarised): 76 s (bands at 5 k-points) and 5.0 min (bands at 85 k-points) on 16 vCPUs (Intel Xeon).", "Together these used 11 vCPU-hours."]}}